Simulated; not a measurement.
{"formula": "RbGdCdS3", "space_group": "Cmcm", "property": "Mössbauer parameters", "of": {"nucleus": "155Gd"}, "method": {"name": "r²SCAN+rVV10", "program": "dft", "known_error": "In our tests its isomer shifts missed 17 measured ones by 0.02 mm/s on average, of a range of 0.7."}, "notes": ["The parameters are for atoms at rest. Velocities are for the γ ray of 86.5 keV. The coupling is eQVzz, for the ground level's tabulated quadrupole moment Q of +1270 mb (Stone, IAEA, INDC(NDS)-0833, 2021).", "The isomer shift is against a source in SmPd₃, from the density at the nucleus by a straight line that is fitted to the measured shifts of 17 sites. Thirteen of those sites are in closely related silicides, and none is in an oxide. In our tests on three metals, Vzz was 0.4 to 1.6 times the measured one.", "Spin–orbit coupling is left out, which can move the gradients at and beside Gd. In our tests it moved some heavy elements' by next to nothing, and Bi's in Bi₂Se₃ by over half.", "The gradients are those of the magnetic state, whose order, uneven filling of the orbitals or slight distortion can give a site a gradient or an asymmetry that the structure's symmetry forbids.", "The remaining notes are on the crystal's structure and ground state.", "The gap in r²SCAN+rVV10 is typically 20 to 30% too narrow, by our tests.", "r²SCAN+rVV10 can choose the wrong magnetic order, or give one to a crystal that really has none."], "structure": {"cell": {"a": 4.136, "b": 14.574, "c": 10.766}, "sites": [["Rb", "4c", 0, 0.2598, 0.25], ["Gd", "4a", 0, 0, 0], ["Cd", "4c", 0, 0.5428, 0.25], ["S", "4c", 0, 0.9386, 0.25], ["S", "8f", 0, 0.3757, 0.5485]], "relaxed_in": "r²SCAN+rVV10", "starting_structure": "a calculated one from the Alexandria database"}, "values": {"sites": {"Gd": {"isomer_shift_mm_per_s": 0.52, "quadrupole_coupling_mm_per_s": 3.89, "Vzz_1e21_V_per_m2": 8.83, "asymmetry": 0.69, "Vzz_axis": "at 83° to its shortest bond (to S)"}}}, "ground_state": {"method": "r²SCAN+rVV10", "program": "dft", "energy_above_hull_meV_per_atom": 40, "magnetic_order": "antiferromagnetic"}, "notes_on_the_results": {"notes": ["No hyperfine field is given, since in our tests at Eu and Gd its contact part was 3 to 8 times the whole measured field."]}, "run_times": {"this_property": ["r²SCAN+rVV10 single point with electric field gradients (24 atoms, 72 k-points, spin-polarised): 64 s on 16 vCPUs (Intel Xeon)."]}}